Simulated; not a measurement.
{"formula": "RhRuF6", "space_group": "R-3", "property": "surface energy and band edges", "of": {"face": "(0 1 -1 2)", "termination": "half a plane of F, with 2 F at 1.22 Å and RhRu at 1.80 Å beneath it as cut"}, "method": {"name": "r²SCAN on a slab, with HSE06 for the band edges that are marked so", "program": "dft"}, "notes": ["The cut leaves half of one plane on each side, and a face that ends in a whole plane can have very different values.", "The cut breaks 7.5 Rh–F (2.00 Å) bonds per nm², for the two new faces together.", "The slab is bare and stoichiometric. A learned potential (PET-OMat) chose its cut and starting positions, from which r²SCAN relaxed it, with its middle held.", "The remaining notes are on the crystal's structure and ground state.", "r²SCAN can choose the wrong magnetic order, or give one to a crystal that really has none."], "caution": "Some of these results are doubtful; see the notes after them.", "values": {"surface_energy_J_per_m2": null, "ionisation_energy_eV": null, "electron_affinity_eV": null}, "structure": {"cell": {"a": 4.935, "c": 13.653}, "sites": [["Rh", "3a", 0, 0, 0], ["Ru", "3b", 0, 0, 0.5], ["F", "18f", 0.0048, 0.3414, 0.2508]], "relaxed_in": "r²SCAN", "starting_structure": "a calculated one from the Open Quantum Materials Database", "slab": {"atoms": 48, "thickness_A": 21.7, "surface_cell": {"a": 4.94, "b": 5.37, "gamma": 90.0}}}, "ground_state": {"method": "r²SCAN", "program": "dft", "energy_above_hull_meV_per_atom": 0, "magnetic_order": "antiferromagnetic", "kind_of_order_is_decided_in_this_method": false}, "notes_on_the_results": {"notes": ["The slab, or the cell that it's set against, may not have kept the crystal's state of spins and orbitals, since the slab has under a quarter of that cell's gap. So its figures are unreliable, and none is given as a value.", "The remaining notes are on the crystal's structure and ground state.", "The magnetic order is undecided, since the lowest states are too close to rank with confidence.", "Without a U, the gap in r²SCAN of a compound with moments on an open d shell can be several times too narrow.", "The ground state leaves out spin–orbit coupling, which is strong on Ru, and can change or remove the moments, and with them the order and any gap."], "on_the_method": {"known_error": "None applies, since it gives no value."}}, "run_times": {"this_property": ["The learned potential PET-OMat, first guess at the structure, which DFT may not use (16 atoms): 17 s on 4 vCPUs (AMD EPYC).", "The learned potential PET-OMat, screening and relaxations of candidate slabs, 4 runs: from 79 s (at most 96 atoms, 1 face) to 6.9 min (at most 96 atoms, 13 faces) on 16 vCPUs (AMD EPYC), summing to 12 min.", "r²SCAN relaxation in a fixed cell, 8 runs (spin-polarised, cell with vacuum): from 1.7 min (32 atoms, 25 k-points, 6 steps) to 13 min (80 atoms, 20 k-points, 4 steps) on 16 vCPUs, summing to 57 min.", "r²SCAN relaxation in a fixed cell (128 atoms, 20 k-points, spin-polarised, cell with vacuum, 7 steps): 23 min on 32 vCPUs (Intel Xeon).", "r²SCAN single point, 12 runs (spin-polarised): from 23 s (16 atoms, 180 k-points) to 22 min (64 atoms, 44 k-points, cell with vacuum) on 16 vCPUs, summing to 78 min.", "r²SCAN single point (128 atoms, 42 k-points, spin-polarised, cell with vacuum): 22 min on 32 vCPUs (Intel Xeon).", "r²SCAN single point with band energies, 3 runs (spin-polarised): from 16 s (16 atoms, 96 k-points, bands at 1 k-point) to 29 min (96 atoms, 44 k-points, bands at 22 k-points, cell with vacuum) on 16 vCPUs (Intel Xeon), summing to 50 min.", "r²SCAN single point with band energies (16 atoms, 48 k-points, bands at 1 k-point, spin-polarised): 22 s on 4 vCPUs (Intel Xeon).", "r²SCAN single point with band energies (128 atoms, 42 k-points, bands at 17 k-points, spin-polarised, cell with vacuum): 25 min on 32 vCPUs (Intel Xeon).", "HSE06 single point with band energies (16 atoms, 48 k-points, bands at 6 k-points, spin-polarised): 54 s on 16 vCPUs (Intel Xeon).", "HSE06 single point, 2 runs (spin-polarised, cell with vacuum): 10 min (32 atoms, 20 k-points) and 16 min (64 atoms, 10 k-points) on 16 vCPUs (Intel Xeon).", "HSE06 single point (80 atoms, 9 k-points, spin-polarised, cell with vacuum): 20 min on 32 vCPUs (Intel Xeon).", "Together these used 108 vCPU-hours.", "These runs were for 3 cuts of its faces together."]}}